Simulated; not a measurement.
{"material": "amorphous SiO₂/largely crystalline HfO₂ with an oxide layer of 75% Ac and 25% Eu", "family": "dipole layers between amorphous silica and largely crystalline hafnia", "design": {"dopant": "Eu", "codopant": "Ac", "share": 75}, "added_cations_1e14_per_cm2": {"Ac": 5.44, "Eu": 1.81}, "method": "Learned potentials made this structure. NEP89 quenched the two films, and PET-MAD relaxed them, and then, with every mass set to 25 u, melted the middle of the stack at 5000 K, held it at 3200 K for 4.5 ps, cooled it to 1400 K in 9 ps and then to 100 K, and relaxed it. r²SCAN in VASP at 420 eV (PAW, Γ point, dipole correction) then relaxed it for up to 12 steps, towards 0.12 eV/Å. Atoms tagged 0 stayed where the potentials put them, and those tagged 2 moved as one body. A threshold shift is the vacuum step of a blank, which is the same stack with a layer of HfO₂, less this stack's. The learned potential is poor for open 4f shells, so it melted Y in place of Eu, and only the DFT relaxation tells the two apart. There Eu is trivalent, with its 4f electrons held in the core, so their levels are left out of the gap. Our DFT code has no PAW file of Eu, Gd or Yb with 4f in the core, so VASP calculated these cells. The undoped ones are our DFT code's.", "check_against_measurements": "This method missed its check: for six elements, differences between mean shifts were 0.32 V off, where 0.25 was allowed and predicting no change gives 0.44. That supports a large change's direction, and not its size. The other quantities are unchecked. No measured shift was compared for Ac. No measured shift was compared for Eu.", "limits": "There is no silicon channel, gate metal or fixed charge, and the layer was put at the interface by hand. The potentials have no explicit long-range electrostatics. PET-MAD's energies favour large dipoles more than r²SCAN's do, so it probably exaggerates differences between layers. The slab's free faces can set its gap. The melt's height is fixed by an assumed volume for each oxide, which the added thickness mostly repeats.", "note": "This is one small glass. Its step scatters from glass to glass by 0.6 to 1.2 V, depending on the layer, so only the mean of many is a prediction. A state's shares are of its weight inside VASP's PAW spheres, and another division would give other shares.", "zero_of_the_shifts": "The blank only adds HfO₂ to HfO₂, which should shift nothing, yet its vacuum step lies 0.26 ± 0.05 V from that of the stack with no layer, for an unknown cause. So the zero of these shifts is unsure by about that much, and those from the blank were mostly more negative than the measured ones.", "threshold_shift_of_all_cells_V": {"mean": -0.591, "standard_error": 0.068, "cells": 127, "mean_from_the_stack_with_no_layer": -0.326}, "r2SCAN": {"vacuum_step_hafnia_less_silica_eV": -0.794, "slab_gap_eV": 4.447, "highest_filled_state_shares": {"Si": 0.0, "O": 0.95, "Hf": 0.05, "Eu": 0.0, "Ac": 0.0}, "lowest_empty_state_shares": {"Si": 0.0, "O": 0.19, "Hf": 0.67, "Eu": 0.02, "Ac": 0.12}, "threshold_shift_V": -0.454, "largest_force_left_eV_per_angstrom": 0.57, "dopants": {"Ac": {"effective_coordination_number": 6.09, "oxygen_bond_angstrom": 2.575, "share_of_its_oxygens_on_Si": 0.27, "share_of_its_oxygens_on_Hf": 0.79}, "Eu": {"effective_coordination_number": 5.49, "oxygen_bond_angstrom": 2.362, "share_of_its_oxygens_on_Si": 0.33, "share_of_its_oxygens_on_Hf": 0.56}}, "Si_O_Si_bridges": 43, "oxygens_on_one_Si": 10, "O_O_bonds": 0}, "structure_from_the_learned_potentials": {"cell_angstrom": [10.5, 10.5, 30.0], "elements": "Si O O O O O O Si O Si O O Si O Si Si O O O O O O O Si O Si Si Si O Si O O Si O Si O O O Si Si O O O O O O Si Si O O O O O O Si Si O O O O O Si Si O O O O Si O Si O Si Hf O O Hf O O Hf Hf Hf O O Hf O O Hf O O O O O O Hf Hf O O Hf O O O O O O O O Hf O O Hf O O Hf Hf O O Hf O O O O O O Hf O Hf O O O Hf O O O Hf Hf Hf Hf O O O O O Hf Hf O Eu O Ac Ac Ac Ac O O Eu O Ac O Ac O O O O O O", "tags": "11101010101011101001100101010110001111101001011000011100110100110100000121111222111222112121221211121112111222122122121122212111121221212121222211111111111111111111", "positions_angstrom": [[4.824, 0.347, 13.758], [2.572, 10.246, 11.442], [9.647, 2.295, 14.041], [4.388, 4.452, 6.314], [2.017, 4.952, 11.156], [7.135, 4.186, 6.247], [0.246, 9.208, 11.773], [8.097, 5.47, 6.623], [6.073, 10.156, 12.951], [2.338, 1.19, 6.059], [7.784, 3.799, 10.17], [5.652, 2.505, 7.692], [5.489, 7.198, 9.874], [6.885, 6.363, 10.241], [9.056, 3.239, 12.877], [0.326, 8.301, 8.684], [8.144, 9.163, 11.742], [5.387, 7.601, 8.292], [7.51, 8.94, 7.225], [6.431, 1.488, 10.054], [0.924, 4.369, 14.714], [2.685, 3.723, 8.027], [7.8, 0.941, 7.816], [1.177, 3.559, 11.184], [9.202, 10.196, 5.67], [6.894, 2.725, 11.028], [0.176, 9.542, 6.001], [3.099, 6.141, 11.569], [9.549, 5.746, 5.922], [3.013, 1.296, 11.508], [8.426, 4.572, 13.546], [5.148, 8.707, 6.03], [6.307, 1.23, 8.464], [0.181, 9.492, 7.616], [1.726, 8.91, 11.169], [0.973, 0.268, 14.228], [9.553, 8.182, 9.689], [4.14, 6.416, 10.326], [7.356, 5.087, 9.327], [5.132, 10.328, 6.286], [8.013, 2.235, 12.127], [1.743, 5.409, 6.086], [5.978, 4.854, 8.528], [10.264, 3.808, 11.922], [0.517, 6.892, 7.894], [3.295, 1.794, 9.963], [7.192, 7.831, 14.885], [0.481, 6.482, 6.32], [0.49, 7.967, 5.534], [2.345, 2.781, 5.601], [3.814, 0.568, 5.741], [5.667, 8.471, 10.906], [1.64, 8.627, 9.578], [9.559, 6.908, 12.089], [2.765, 4.144, 6.456], [6.256, 7.944, 6.962], [5.744, 3.502, 11.788], [6.679, 7.665, 13.302], [8.501, 5.274, 8.198], [4.172, 1.314, 12.62], [6.557, 0.323, 5.624], [7.849, 10.387, 6.554], [6.611, 8.871, 12.154], [2.307, 7.561, 11.862], [1.267, 0.123, 5.429], [1.014, 2.852, 9.727], [5.297, 0.058, 7.912], [2.272, 2.344, 8.772], [1.971, 1.234, 7.642], [5.749, 4.013, 7.138], [7.004, 6.656, 6.343], [9.462, 8.288, 11.318], [10.045, 2.145, 24.136], [10.101, 9.727, 19.027], [6.873, 3.911, 20.709], [0.857, 5.606, 20.372], [0.379, 1.824, 16.482], [3.647, 3.894, 24.562], [2.205, 7.392, 23.04], [4.796, 5.642, 24.128], [1.2, 2.348, 14.669], [7.472, 0.3, 20.853], [4.746, 5.279, 19.126], [10.043, 5.644, 24.144], [6.045, 5.643, 22.544], [6.087, 0.392, 24.51], [0.883, 2.332, 20.391], [4.924, 1.997, 17.817], [8.895, 7.395, 24.571], [7.264, 5.827, 18.409], [8.899, 0.401, 24.57], [1.54, 0.381, 20.942], [8.896, 3.893, 24.566], [4.794, 9.139, 24.134], [0.879, 8.954, 20.457], [0.795, 9.137, 22.559], [3.831, 9.727, 14.407], [5.503, 5.734, 17.217], [4.911, 7.543, 20.364], [0.838, 3.896, 24.509], [7.397, 7.414, 20.93], [7.92, 1.158, 17.354], [6.373, 4.074, 16.162], [3.323, 9.141, 22.746], [10.195, 4.104, 19.895], [2.164, 8.959, 18.92], [4.739, 2.85, 16.114], [8.574, 2.145, 22.747], [0.839, 0.394, 24.509], [7.46, 7.394, 23.037], [7.256, 9.156, 18.673], [3.647, 7.392, 24.561], [10.046, 9.143, 24.146], [6.328, 5.772, 20.334], [8.573, 9.146, 22.76], [3.319, 5.642, 22.745], [8.419, 0.34, 19.089], [0.802, 2.143, 22.553], [1.395, 7.34, 15.164], [9.894, 1.723, 19.153], [0.793, 5.647, 22.557], [3.326, 2.141, 22.752], [6.088, 3.899, 24.509], [1.132, 0.435, 17.824], [3.648, 0.39, 24.565], [3.349, 7.291, 19.161], [2.156, 3.882, 20.917], [0.136, 9.547, 16.48], [2.124, 1.885, 18.895], [7.461, 0.395, 23.042], [10.23, 7.238, 19.972], [8.572, 5.645, 22.756], [6.087, 7.389, 24.505], [6.174, 9.122, 20.473], [7.458, 3.895, 23.037], [1.906, 9.332, 15.168], [4.794, 2.142, 24.141], [2.126, 7.337, 20.952], [6.048, 2.149, 22.558], [5.481, 1.238, 14.981], [0.837, 7.394, 24.518], [6.048, 9.138, 22.552], [2.209, 3.892, 23.036], [2.21, 0.391, 23.038], [7.006, 9.277, 15.553], [1.782, 5.524, 16.376], [1.898, 2.378, 12.14], [4.643, 2.377, 20.135], [9.182, 7.567, 17.771], [8.81, 3.67, 17.806], [5.171, 10.027, 17.152], [3.865, 5.74, 12.899], [1.957, 5.906, 18.664], [10.12, 6.096, 13.942], [4.932, 10.476, 19.686], [5.961, 5.04, 13.496], [2.678, 10.342, 16.729], [9.0, 0.258, 15.161], [6.292, 6.715, 15.607], [3.895, 4.751, 16.43], [4.396, 7.52, 17.462], [3.061, 2.476, 15.144], [10.084, 5.474, 17.017], [8.766, 7.485, 15.04]]}, "structure_after_r2SCAN": {"cell_angstrom": [10.5, 10.5, 30.0], "elements": "Si O O O O O O Si O Si O O Si O Si Si O O O O O O O Si O Si Si Si O Si O O Si O Si O O O Si Si O O O O O O Si Si O O O O O O Si Si O O O O O Si Si O O O O Si O Si O Si Hf O O Hf O O Hf Hf Hf O O Hf O O Hf O O O O O O Hf Hf O O Hf O O O O O O O O Hf O O Hf O O Hf Hf O O Hf O O O O O O Hf O Hf O O O Hf O O O Hf Hf Hf Hf O O O O O Hf Hf O Eu O Ac Ac Ac Ac O O Eu O Ac O Ac O O O O O O", "tags": "11101010101011101001100101010110001111101001011000011100110100110100000121111222111222112121221211121112111222122122121122212111121221212121222211111111111111111111", "positions_angstrom": [[4.904, 0.223, 13.606], [2.571, 10.239, 11.314], [9.888, 2.219, 13.88], [4.388, 4.452, 6.314], [2.052, 4.943, 11.094], [7.135, 4.186, 6.247], [0.276, 9.108, 11.774], [8.097, 5.47, 6.623], [6.182, 10.2, 12.747], [2.338, 1.19, 6.059], [7.76, 3.748, 10.144], [5.652, 2.505, 7.692], [5.5, 7.163, 9.861], [6.905, 6.344, 10.234], [9.145, 3.16, 12.806], [0.326, 8.301, 8.684], [8.201, 9.077, 11.674], [5.387, 7.601, 8.292], [7.51, 8.94, 7.225], [6.435, 1.436, 10.052], [1.235, 4.25, 14.137], [2.685, 3.723, 8.027], [7.8, 0.941, 7.816], [1.195, 3.572, 11.142], [9.202, 10.196, 5.67], [6.932, 2.646, 11.044], [0.176, 9.542, 6.001], [3.117, 6.11, 11.58], [9.549, 5.746, 5.922], [3.03, 1.271, 11.439], [8.464, 4.449, 13.492], [5.148, 8.707, 6.03], [6.307, 1.23, 8.464], [0.181, 9.492, 7.616], [1.749, 8.88, 11.131], [1.333, 0.247, 13.982], [9.553, 8.192, 9.65], [4.194, 6.354, 10.357], [7.364, 5.057, 9.336], [5.132, 10.328, 6.286], [8.117, 2.129, 12.058], [1.743, 5.409, 6.086], [5.978, 4.854, 8.528], [10.246, 3.797, 11.772], [0.517, 6.892, 7.894], [3.335, 1.804, 9.915], [7.49, 7.844, 14.699], [0.481, 6.482, 6.32], [0.49, 7.967, 5.534], [2.345, 2.781, 5.601], [3.814, 0.568, 5.741], [5.679, 8.463, 10.841], [1.657, 8.589, 9.544], [9.603, 6.75, 11.938], [2.765, 4.144, 6.456], [6.256, 7.944, 6.962], [5.787, 3.377, 11.851], [6.692, 7.646, 13.22], [8.501, 5.274, 8.198], [4.133, 1.254, 12.601], [6.557, 0.323, 5.624], [7.849, 10.387, 6.554], [6.664, 8.841, 12.061], [2.368, 7.558, 11.82], [1.267, 0.123, 5.429], [1.017, 2.832, 9.698], [5.297, 0.058, 7.912], [2.272, 2.344, 8.772], [1.971, 1.234, 7.642], [5.749, 4.013, 7.138], [7.004, 6.656, 6.343], [9.501, 8.182, 11.284], [10.598, 1.804, 23.807], [10.745, 9.472, 18.762], [7.459, 3.6, 20.446], [1.429, 5.295, 20.023], [0.543, 1.817, 16.203], [4.2, 3.553, 24.234], [2.758, 7.052, 22.712], [5.348, 5.301, 23.8], [1.469, 2.275, 14.394], [8.012, -0.035, 20.577], [5.338, 4.935, 18.802], [10.596, 5.303, 23.816], [6.598, 5.302, 22.215], [6.64, 0.051, 24.182], [1.392, 2.05, 20.104], [5.21, 1.718, 17.637], [9.448, 7.055, 24.243], [7.893, 5.592, 18.204], [9.452, 0.06, 24.242], [2.219, 0.076, 20.638], [9.449, 3.552, 24.238], [5.347, 8.799, 23.806], [1.639, 8.671, 20.05], [1.348, 8.797, 22.231], [4.002, 9.502, 14.151], [6.205, 5.46, 16.978], [5.521, 7.16, 20.083], [1.391, 3.555, 24.18], [7.984, 7.073, 20.655], [8.392, 0.866, 17.173], [6.901, 3.639, 16.356], [3.876, 8.8, 22.418], [10.764, 3.801, 19.591], [2.978, 8.505, 18.628], [5.08, 2.675, 16.008], [9.127, 1.805, 22.418], [1.392, 0.054, 24.18], [8.013, 7.054, 22.709], [7.869, 8.811, 18.427], [4.2, 7.052, 24.233], [10.599, 8.803, 23.818], [6.931, 5.46, 20.043], [9.126, 8.806, 22.431], [3.872, 5.302, 22.417], [8.946, -0.013, 18.836], [1.354, 1.802, 22.225], [1.697, 7.198, 14.96], [10.388, 1.412, 18.898], [1.346, 5.306, 22.229], [3.878, 1.801, 22.424], [6.641, 3.558, 24.181], [1.317, 0.456, 17.438], [4.2, 0.05, 24.237], [3.979, 6.768, 18.863], [2.714, 3.548, 20.617], [0.4, 9.473, 16.179], [2.498, 1.625, 18.56], [8.014, 0.055, 22.714], [10.904, 6.963, 19.616], [9.125, 5.305, 22.428], [6.64, 7.048, 24.176], [6.747, 8.754, 20.16], [8.011, 3.555, 22.709], [2.104, 9.191, 14.922], [5.347, 1.802, 23.813], [2.749, 6.935, 20.639], [6.601, 1.808, 22.23], [5.494, 1.138, 14.819], [1.39, 7.054, 24.19], [6.601, 8.798, 22.224], [2.762, 3.551, 22.708], [2.763, 0.051, 22.71], [7.031, 9.218, 15.366], [2.398, 5.185, 15.818], [1.943, 2.376, 12.075], [5.216, 2.069, 19.975], [9.794, 7.315, 17.446], [9.249, 3.377, 17.472], [5.246, 9.737, 17.054], [3.793, 5.741, 12.964], [2.497, 5.475, 18.282], [10.258, 5.961, 13.889], [5.488, 10.13, 19.485], [5.981, 5.107, 13.428], [2.888, 10.196, 16.463], [9.187, 0.091, 14.883], [7.16, 6.442, 15.458], [4.722, 4.764, 15.681], [4.995, 7.161, 17.199], [3.072, 2.718, 15.537], [10.468, 5.253, 16.382], [9.115, 7.916, 14.61]]}, "run_times": ["melt and quench of 2 cells with the learned potential PET-MAD, 64 runs (164 atoms): 3,180 to 7,196 s each on 4 vCPUs (AMD EPYC).", "r²SCAN relaxation in VASP, 128 runs (164 atoms): 1,221 to 12,076 s each on 16 vCPUs (AMD EPYC, Intel Xeon).", "HSE06 single point in VASP, 4 runs (164 atoms): 1,514 to 2,201 s each on 16 vCPUs (AMD EPYC)."]}